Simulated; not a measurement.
{"formula": "Rb6Ba4Cu12Se13", "space_group": "Im-3", "property": "relaxed structure and formation energy", "method": {"name": "r²SCAN+rVV10", "program": "dft"}, "notes": ["A learned potential took the relaxation's first steps, and DFT finished it. No distortion of lower symmetry was looked for, except any that an order of spins or orbitals brings, so the crystal may be unstable against one.", "The hull is built from a list of measured and predicted phases of these elements, in the same method. Most of those were relaxed by a learned potential and then loosely by DFT, which in a few left the potential's cell as it was.", "In our tests the cohesive energies of 22 transition metals missed by 0.4 eV per atom on average, and a compound carries its elements' errors in proportion.", "A label such as Se1 counts that element's sites, in the structure's order.", "The formation energy is relative to bcc Rb, bcc Ba, fcc Cu and trigonal Se.", "Our list of phases has no other structure of this formula, so none was compared.", "r²SCAN+rVV10 puts Cu's and Ag's filled d levels too high, so such a compound's gap is typically 0.6 to 1.1 eV too narrow, and can close."], "values": {"formation_energy_eV_per_atom": -1.005, "energy_above_hull_meV_per_atom": 26, "cohesive_energy_eV_per_atom": 3.82, "band_gap_eV": 1.02, "gap_is_direct": true, "least_direct_gap_eV": 1.02, "density_g_per_cm3": 5.4, "volume_Å3_per_atom": 25.07, "magnetic_order": "none", "dimensions_of_bonding": 3, "is_polar": false, "nearest_neighbours_Å": {"Cu–Se": 2.38, "Ba–Se": 3.25, "Rb–Se": 3.38}, "neighbours": {"Rb": "6 Se (2 at 3.38 and 4 at 3.60 Å) and 1 Rb at 3.58 Å [distorted RbSe₆ trigonal prism]", "Ba": "6 Se at 3.25 Å [BaSe₆ octahedron, angles 84 to 96°]", "Cu": "4 Se (1 at 2.38, 2 at 2.58 and 1 at 2.66 Å) and 5 Cu (1 at 2.46 and 4 at 2.89 Å) [CuSe₄ tetrahedron, uneven bonds, angles 96 to 124°]", "Se1": "12 Cu at 2.66 Å", "Se2": "3 Cu (1 at 2.38 and 2 at 2.58 Å), 2 Ba at 3.25 Å and 3 Rb (1 at 3.38 and 2 at 3.60 Å)"}, "shortest_distances_of_other_pairs_Å": {"Ba–Cu": 3.57, "Rb–Cu": 3.71}, "lowest_mixture_of_other_formulas": [{"formula": "RbCu2Se2", "space_group": "I4/mmm", "share_of_atoms": 0.429, "formation_energy_eV_per_atom": -0.65, "structure_is_by_analogy": true}, {"formula": "RbCuSe", "space_group": "Cmcm", "share_of_atoms": 0.257, "formation_energy_eV_per_atom": -0.794, "structure_is_from": "Alexandria"}, {"formula": "BaSe", "space_group": "Fm-3m", "share_of_atoms": 0.229, "formation_energy_eV_per_atom": -2.395, "structure_is_from": "the Materials Project"}, {"formula": "Cu", "share_of_atoms": 0.086}], "energy_above_that_mixture_meV_per_atom": 26}, "measured": ["Measured at 273 K: a = 12.174 Å (Zhou et al., Nature, 2022; COD 1568161). The relaxed volume is 2.7% smaller. In the measured cell, the relaxed fractional coordinates put every atom within 0.07 Å of its measured place.", "Measured: volume 25.77 Å³/atom (273 K, diffraction)."], "structure": {"cell": {"a": 12.062}, "sites": [["Rb", "12e", 0.1485, 0, 0.5], ["Ba", "8c", 0.25, 0.25, 0.25], ["Cu", "24g", 0, 0.1956, 0.1018], ["Se", "2a", 0, 0, 0], ["Se", "24g", 0, 0.1593, 0.2956]], "relaxed_in": "r²SCAN+rVV10", "before_relaxation": {"source": "a measured one from the Crystallography Open Database", "space_group": "Im-3", "cell": {"a": 12.174}, "sites": [["Rb", "12e", 0.1485, 0, 0.5], ["Ba", "8c", 0.25, 0.25, 0.25], ["Cu", "24g", 0, 0.201, 0.1024], ["Se", "2a", 0, 0, 0], ["Se", "24g", 0, 0.1609, 0.2956]]}}, "notes_on_the_results": {"notes": ["Through its 6 Se, Ba shares edges with 6 Cu, and corners with 6 Ba (Ba–Se–Ba 136°) and 6 Cu. Through its 4 Se, Cu shares a face with 1 Cu, edges with 2 Ba and 4 Cu, and corners with 2 Ba and 6 Cu (Cu–Se–Cu 114 to 180°). That count leaves out Rb.", "The relaxed crystal is itself among the listed phases, and the Materials Project or the COD lists a sample in its space group.", "No moments survive from a start with parallel spins.", "The band gap is direct, at Γ."], "on_the_method": {"known_error": "On compounds with a large volume per atom in our tests, it missed measured formation enthalpies by 0.06 eV per atom and volumes by 1.7% on average. Its competing phases and elements may have used any of our builds. Put on one zero, their energies agreed within 0.13 meV per atom in nine of ten, but about one magnetic run in fifty ended in another state."}}, "run_times": {"relaxation_and_ground_state": ["The learned potential PET-MAD, first guess at the structure, which DFT may not use (35 atoms): 18 s on 4 vCPUs (AMD EPYC).", "r²SCAN+rVV10 single point, 2 runs (35 atoms): 16 s (3×3×3 k-mesh, spin-polarised) and 16 s (4×4×4 k-mesh) on 16 vCPUs.", "r²SCAN+rVV10 relaxation (35 atoms, 3×3×3 k-mesh, 5 steps): 16 s on 16 vCPUs (AMD EPYC).", "r²SCAN+rVV10 single point with band energies, 2 runs (35 atoms, 3×3×3 k-mesh): 12 s (bands at 2 k-points) and 14 s (bands at 8 k-points) on 16 vCPUs (AMD EPYC).", "Together these used 21 vCPU-minutes."]}}